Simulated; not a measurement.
{"formula": "KGeO2(OH)", "space_group": "Cmc2_1", "property": "point defect", "of": {"defect": "O vacancy", "site_is_one_of": [["O", "4a", 0, 0.0672, 0.7409], ["O", "4a", 0, 0.1895, 0.2202], ["O", "4a", 0, 0.3098, 0.8722], ["O", "4a", 0, 0.4344, 0.3475], ["O", "8b", 0.1168, 0.1902, 0.4316], ["O", "8b", 0.1166, 0.3147, 0.6615], ["O", "8b", 0.2204, 0.104, 0.0023], ["O", "8b", 0.2205, 0.3806, 0.0902]]}, "method": {"name": "r²SCAN supercell at one k-point, searched from several starting structures in PBEsol, corrected for its size, and set against HSE06's band edges", "program": "VASP 6.6.1, with our DFT code for the band edges and the permittivity, and pydefect 0.10.1 for the correction", "known_error": "Seven anion vacancies' levels were 0.6 eV from measured ones on average; formation energies were 0.5 eV off for Schottky and Frenkel pairs, nearly all in halides, and a like calculation of neutral oxygen vacancies was 0.8 eV off."}, "notes": ["Only the nearest neighbours are listed, so longer bonds may be left out.", "The remaining notes are on the crystal's structure and ground state.", "The gap in r²SCAN is typically 20 to 30% too narrow, by our tests."], "caution": "Some of these results are doubtful; see the notes after them.", "values": {"stable_charges": null, "transition_levels": null, "formation_energy_with_fermi_level_at_valence_band_top_eV": null, "formation_energy_with_fermi_level_in_mid_gap_eV": null}, "structure": {"cell": {"a": 11.887, "b": 9.973, "c": 11.494}, "sites": [["K", "4a", 0, 0.065, 0], ["K", "4a", 0, 0.4338, 0.0922], ["K", "8b", 0.246, 0.0122, 0.2958], ["Ge", "4a", 0, 0.2366, 0.7321], ["Ge", "4a", 0, 0.2653, 0.3591], ["Ge", "8b", 0.2028, 0.2604, 0.5435], ["O", "4a", 0, 0.0672, 0.7409], ["O", "4a", 0, 0.1895, 0.2202], ["O", "4a", 0, 0.3098, 0.8722], ["O", "4a", 0, 0.4344, 0.3475], ["O", "8b", 0.1168, 0.1902, 0.4316], ["O", "8b", 0.1166, 0.3147, 0.6615], ["O", "8b", 0.2204, 0.104, 0.0023], ["O", "8b", 0.2205, 0.3806, 0.0902], ["H", "4a", 0, 0.0895, 0.229], ["H", "4a", 0, 0.4096, 0.8627], ["H", "8b", 0.2467, 0.4692, 0.0529]], "relaxed_in": "r²SCAN", "starting_structure": "a guess, made by putting other elements into another crystal's structure, and relaxing or resizing it with learned potentials"}, "ground_state": {"method": "r²SCAN", "program": "our DFT code", "energy_above_hull_meV_per_atom": 0, "magnetic_order": "none"}, "notes_on_the_results": {"notes": ["Charges from +2 to 0 were calculated, in a supercell of 96 atoms whose images lie 10.0 Å apart. There, at one mean-value k-point, away from Γ, VASP relaxed eight defect structures with PBEsol, and then, with r²SCAN, the best at each charge that the defect held. A relaxation stops, often at its first step in the second functional, once it is predicted to gain under 4 meV more in the first or 8 meV in the second, and that gain is counted. One that runs out of steps may have up to 50 meV left. The size correction (after Kumagai and Oba) uses a static permittivity taken as 6.5 to 11.9 by axis. In our DFT code's perturbation theory with r²SCAN a polar vibration is too near zero in frequency to fix the permittivity, and that vibration is taken as real and very soft. Of the eight sites that O has, only three were calculated.", "The band edges are HSE06's, by our DFT code, 5.4 eV apart. Aligned by the mean electrostatic potential, HSE06's valence-band top lies 0.77 eV below r²SCAN's, and its conduction-band bottom 0.35 eV above r²SCAN's, whose gap is 4.23 eV with the supercell's settings. Unless it is said below, a deep level stays put while those edges move, so its depth changes by that edge's shift.", "The defect's levels aren't settled, since the perfect crystal itself gains by the distortion that the defect sets off.", "What follows is what came out all the same, and none of it is settled. Started from the distortion around one of the defect's states, the perfect supercell falls by 0.12 eV in PBEsol, and each state's energy may hold a gain of that kind. As the Fermi level rises through the gap, the defect's charge goes from +2 to 0. (+2/0) lies 2.51 eV above the valence-band top and 2.84 eV below the conduction-band bottom. It takes more than one electron at once (negative U), and there the charge +1 lies 0.54 eV higher.", "At a charge of +2, one Ge atom nearby moves 1.1 Å away from the site, and then has 4 O at 1.71 to 1.87 Å. At a charge of 0, its nearest H (at first 1.52 Å away) moves by under 0.05 Å on average, and its nearest Ge (at first 1.70 Å away) moves about 0.3 Å inwards.", "Formation energy, not settled: 1.17 eV with the Fermi level in mid-gap (−3.84 eV at the valence-band top and 1.17 eV at the conduction-band bottom), under the conditions of growth that favour the defect most, with a chemical potential, counted from the element at 0 K, of −1.93 eV for O, in equilibrium with H₂ gas at 1000 K and 1 bar, solid K₂Ge₄O₉ and solid K₂GeO₃ (structure by analogy). Under the conditions that favour it least, it costs 0.83 eV more. Where the energy is below zero, the defect would form until it had moved the Fermi level.", "At a charge of +1 and 0 at least one starting structure didn't settle, or rearranged the whole cell, and is left out. It didn't settle on every site, so a lower one may have been missed. No run was made at a negative charge, since the search stops where PBEsol shows no level of the defect's own for more electrons, so such a state isn't ruled out."]}, "run_times": {"this_property": ["Our DFT code, r²SCAN single point (48 atoms, 16 k-points): 54 s on 4 vCPUs (Intel Xeon).", "Our DFT code, HSE06 single point (48 atoms, 8 k-points): 3.9 min on 16 vCPUs (Intel Xeon).", "Our DFT code, r²SCAN single point with band energies (48 atoms, 32 k-points, bands at 4 k-points): 38 s on 16 vCPUs (Intel Xeon).", "Our DFT code, r²SCAN DFPT Γ-point phonons, permittivity and Born charges with their ground state (48 atoms, 16 k-points, further k-points of its own for the field's response): 2.4 min on 16 vCPUs (AMD EPYC).", "pydefect, finite-size charge corrections, 7 runs: 2 s each on 4 vCPUs, summing to 14 s.", "Its runs, timed or not, include those on the perfect crystal, and any on an element, but not those behind its hull of competing phases."]}}